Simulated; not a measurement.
{"formula": "Sc2MgIr2", "space_group": "Immm", "property": "plasma frequency and Fermi velocity", "method": {"name": "r²SCAN", "program": "The DFT code and BoltzTraP2 26.3.1", "known_error": "In our tests on 28 metals, its plasma frequencies missed the measured ones by 13% in the median and were mostly too high, most of all in the magnets Fe and FeSn, at 1.7 and 2.6 times the measured."}, "notes": ["BoltzTraP2 interpolated the bands from 911 irreducible k-points. The sums over the Fermi surface are at 300 K, without spin–orbit coupling. The plasma frequency is Drude's, unscreened. All electrons are taken to have one mean free path λ, which isn't calculated. Correlations that make electrons heavier are left out."], "values": {"plasma_frequency_eV": 3.89, "rms_fermi_velocity_1e5_m_per_s": 4.55, "resistivity_times_mean_free_path_1e-16_ohm_m2": 15.6, "lowest_plasma_frequency_eV": 3.39, "highest_plasma_frequency_eV": 4.63, "resistivity_times_mean_free_path_along_best_axis_1e-16_ohm_m2": 11.2, "resistivity_times_mean_free_path_along_worst_axis_1e-16_ohm_m2": 20.4}, "structure": {"cell": {"a": 4.215, "b": 5.731, "c": 7.552}, "sites": [["Sc", "4i", 0, 0, 0.2957], ["Mg", "2b", 0, 0.5, 0.5], ["Ir", "4g", 0, 0.2745, 0]], "relaxed_in": "r²SCAN", "starting_structure": "a calculated one from the Alexandria database"}, "ground_state": {"method": "r²SCAN", "program": "dft", "energy_above_hull_meV_per_atom": 92, "magnetic_order": "none"}, "notes_on_the_results": {"notes": ["The plasma frequency is 4.63 eV along a, 3.52 along b and 3.39 along c, with a root mean square of 3.89. On their own k-mesh, these sums have 0.51 states per eV and atom at the Fermi level.", "The resistivity times λ is 11.2 × 10⁻¹⁶ Ω m² along a, 18.4 along b and 20.4 along c, with a harmonic mean of 15.6."]}, "run_times": {"this_property": ["r²SCAN single point with band energies, 4 runs (5 atoms, 576 k-points): from 16 s (bands at 136 k-points) to 25 s (bands at 320 k-points) on 4 vCPUs (AMD EPYC), summing to 79 s.", "r²SCAN single point with band energies (5 atoms, 576 k-points, bands at 911 k-points): 9 s on 16 vCPUs (AMD EPYC).", "BoltzTraP2, band interpolation and Boltzmann transport, 3 runs (5 atoms, 4 bands): from 5 s (136 irreducible k-points) to 7 s (911 irreducible k-points) on 4 vCPUs (AMD EPYC), summing to 17 s.", "Together these used 8.8 vCPU-minutes."]}}